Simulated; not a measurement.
{"formula": "Y5Si3", "space_group": "P6_3/mcm", "property": "lattice thermal conductivity", "of": {"temperature_K": 600}, "method": {"name": "the phonons' Boltzmann equation with three-phonon, four-phonon and isotope scattering but none by electrons, and wave-like tunnelling between branches, on forces from r²SCAN", "program": "The DFT code, phono3py 4.13 and FourPhonon 1.3, with our own scripts for the force constants", "known_error": "In our test on six metals, against the lattice's part in published calculations that have the electrons' scattering, three came within 15% and three were about 2 to 4 times too high, and four carbides and nitrides that we checked for their high values were 4 to 9 times too high."}, "notes": ["The conductivity is a mean over directions, for the perfect lattice as it is at 0 K, whether or not that survives to this temperature.", "The force constants were fitted to the forces in 54 randomly displaced supercells, without the long-range forces of Born charges, which need a gap.", "In r²SCAN the crystal has no gap, or one of under 0.1 eV. Heat that electrons carry, which is most of a good metal's, is left out, and so is their scattering of phonons. In our test, InAs, InSb and black phosphorus, whose calculated gaps are under 0.1 eV, came within 13% of their measured conductivities. Cu, TiC and θ-TaN came within 15% of the lattice's part in published calculations that have that scattering, but W was 4 times as high. Al was about 2 to 3.5 times as high as published even without it.", "The strongest bonds set the cubic forces' share, which says little of a loosely held atom.", "The carriers' medians are weighted by the heat that each mode carries, and that of the free path needn't be the product of the other two. These medians follow whichever modes still carry the heat, so more scattering can raise them.", "Branches are counted from the lowest at each wavevector.", "The phonons' mesh has 441 wavevectors, and a listed mode's share of the heat is that of all its equivalent wavevectors together. The modes nearest Γ also stand for the longer waves that the mesh misses, so their shares, and those of the lowest frequencies, depend on the mesh.", "Tunnelling between branches is in the conductivity, and is left out of the shares of the heat and of the medians. Tunnelling isn't calculated again for any figure in grains, with one isotope or without four-phonon scattering.", "The grains' walls are taken to scatter every phonon.", "The heat capacity and the diffusivity too are the vibrations' alone.", "The supercells' electrons are smeared by 0.2 eV, which weakens any anomaly that comes from the Fermi surface.", "Wavevectors q are in the reciprocal axes of the conventional cell."], "caution": "Some of these results are doubtful; see the notes after them.", "values": {"conductivity_W_per_m_K": 1.9, "conductivity_by_axis_W_per_m_K": {"a": 2.1, "b": 2.1, "c": 1.6}, "isotopically_pure_conductivity_W_per_m_K": 1.9, "conductivity_in_100_nm_grains_W_per_m_K": 1.4, "lattice_thermal_diffusivity_mm2_per_s": 1.2, "isochoric_heat_capacity_MJ_per_m3_K": 1.65, "heat_carriers": {"median_free_path_nm": 24, "median_speed_km_per_s": 3.4, "median_lifetime_ps": 6.2, "percent_of_heat_capacity_that_carries_half_the_heat": 0.45}, "frequency_below_which_heat_is_carried_cm-1": {"50%": 48, "90%": 123}, "percent_of_heat_by_frequency_cm-1": {"0 to 40": 25, "40 to 60": 36, "60 to 80": 14, "80 to 100": 9, "100 to 120": 5, "120 to 140": 3, "140 to 160": 4, "over 160": 4}, "percent_of_heat_by_branch": {"1": 9, "2": 25, "3": 10, "4": 4, "5": 30, "6": 1, "7 to 48": 21}, "modes_that_carry_the_most_heat": [{"branch": 5, "at": "q = (1/7, 0, 0)", "equivalent_wavevectors": 6, "frequency_cm-1": 40, "speed_km_per_s": 6.0, "lifetime_ps": 28, "percent_of_heat": 15.4}, {"branch": 2, "at": "q = (1/7, 0, 0)", "equivalent_wavevectors": 6, "frequency_cm-1": 25, "speed_km_per_s": 3.7, "lifetime_ps": 49, "percent_of_heat": 10.3}, {"branch": 2, "at": "q = (1/7, 0, 1/9)", "equivalent_wavevectors": 12, "frequency_cm-1": 31, "speed_km_per_s": 3.5, "lifetime_ps": 16, "percent_of_heat": 5.0}, {"branch": 5, "at": "q = (1/7, 0, 1/9)", "equivalent_wavevectors": 12, "frequency_cm-1": 49, "speed_km_per_s": 5.2, "lifetime_ps": 6.4, "percent_of_heat": 4.5}, {"branch": 1, "at": "q = (1/7, 0, 1/9)", "equivalent_wavevectors": 12, "frequency_cm-1": 30, "speed_km_per_s": 3.2, "lifetime_ps": 10, "percent_of_heat": 2.7}, {"branch": 5, "at": "q = (1/7, 1/7, 1/9)", "equivalent_wavevectors": 12, "frequency_cm-1": 72, "speed_km_per_s": 5.0, "lifetime_ps": 4.6, "percent_of_heat": 2.4}, {"branch": 5, "at": "q = (1/7, 1/7, 0)", "equivalent_wavevectors": 6, "frequency_cm-1": 68, "speed_km_per_s": 5.5, "lifetime_ps": 6.9, "percent_of_heat": 2.3}, {"branch": 3, "at": "q = (1/7, 1/7, 0)", "equivalent_wavevectors": 6, "frequency_cm-1": 42, "speed_km_per_s": 3.5, "lifetime_ps": 14, "percent_of_heat": 2.0}], "heat_capacity_weighted_anharmonic_linewidth_percent_of_frequency": 3.6, "cubic_forces_at_classical_thermal_displacements_percent_of_harmonic": 21, "four_phonon_percent_of_heat_carrying_phonons_scattering": 14, "tunnelling_percent_of_conductivity": 10}, "structure": {"cell": {"a": 8.455, "c": 6.401}, "sites": [["Y", "4d", "1/3", "2/3", 0], ["Y", "6g", 0.2435, 0, 0.25], ["Si", "6g", 0.6062, 0, 0.25]], "relaxed_in": "r²SCAN", "starting_structure": "a calculated one from the Materials Project"}, "ground_state": {"method": "r²SCAN", "program": "dft", "energy_above_hull_meV_per_atom": 0, "magnetic_order": "none"}, "notes_on_the_results": {"notes": ["Its phonons live so long that scattering by electrons, which is left out, may well dominate. So the conductivity may be several times too high, and fall too fast with temperature.", "The conductivity would be 18% higher without four-phonon scattering, and 1% lower in the relaxation-time approximation.", "Our own correction for the longest sound waves, which phono3py's mesh samples poorly, gives 17% of the conductivity.", "A separate calculation of its harmonic spectrum, by frozen waves, found no imaginary mode at its own wavevectors.", "The remaining notes are on the crystal's structure and ground state.", "Learned potentials relaxed some other structures of this formula and put them higher, and DFT didn't calculate them, so one may still be lower."]}, "run_times": {"this_property": ["Drawing of randomly displaced supercells: 1 s on 4 vCPUs (Intel Xeon).", "r²SCAN single point, 58 runs: from 16 s (48 atoms, 18 k-points) to 2.3 min (80 atoms, 12 k-points) on 16 vCPUs, summing to 55 min.", "phono3py and FourPhonon, phonon Boltzmann transport with three-phonon scattering and randomly sampled four-phonon processes, after a fit of force constants to given forces (16 atoms, 441 three-phonon q-points): 99 s on 16 vCPUs (Intel Xeon).", "Together these used 15 vCPU-hours."]}}